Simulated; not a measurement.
{"material": "amorphous Ca₀.₆Ti₀.₄O₁.₄ on 4H-SiC", "family": "amorphous insulators on GaN and silicon carbide", "design": {"channel": "4H-SiC", "host": "Ca", "guest": "Ti", "share": 0.4, "nitrogen": 0}, "what": "one cell of amorphous Ca₀.₆Ti₀.₄O₁.₄", "formula": "Ca27Ti18O63", "method": "Quenched from the melt with the learned potential PET-MAD, which also gave the vibrations, and relaxed with its cell in r²SCAN (our DFT code). The gap with vibrations is from one snapshot, so its difference from the gap at rest is noisy. A gap is at Γ. It passes over one filled level for every 20 anions, and up to as many empty ones that are spread over fewer than ten atoms. The optical permittivity is from r²SCAN in VASP.", "check_against_measurements": {"summary": "Barriers for holes were compared with 18 photoemission values from three groups, mostly of simple oxides on GaN. A change of insulator within one group's values was 0.63 eV off, against 1.03 eV for predicting no change, but among the metal oxides alone it was hardly better than predicting no change. Barriers for electrons failed the same check (1.6 eV off, no better than no change), and oxynitrides, the interface's own dipole and the other properties are unchecked.", "properties": {"barrier for holes": {"bar": "missed, with an error in a change of 0.63 eV, where 0.5 was allowed and predicting no change gives 1.03", "least_change_taken_as_resolved": "0.65 eV"}}, "failed": {"barrier for electrons": "an error in a change of 1.63 eV, against a bar of 0.50 and 1.60 for predicting no change"}}, "known_limit": "Against 12 measured cases on GaN and SiC, ten of this method's conduction edges were within about 0.8 eV, as often high as low. MgO's was about 3 eV too low, and that of an oxide of Al and Ti 1.5 eV too high. So a change in the barrier for electrons between insulators was no better than predicting none.", "caveats": ["By our own rule, a cell is partly crystallised if its cations' strongest Bragg peak is over half a perfect crystal's. Glassy ones have 0.15 to 0.4 of it, and some lie between.", "The hybrid's gaps of these glasses can miss those of real films by about 2 eV either way. Silica's is 9.9 eV against a measured 8.9 (Afanas'ev and Stesmans, 2000), and MgO's barriers on GaN are 2.3 eV for holes and 0.1 for electrons, against a measured 1.2 and 2.8 (Supardan and colleagues, 2019)."], "quench_ps": 13.8, "partly_crystallised": false, "density_g_cm3": 3.062, "optical_permittivity_zz": 3.422, "gap_ev": {"r2scan": 3.501, "hse06": 4.711, "dielectric_dependent_pbe0": 5.888, "dielectric_dependent_pbe0_with_vibrations": 5.66}, "cations": {"Ca": {"anions_around": 5.741, "median_bond_angstrom": 2.371}, "Ti": {"anions_around": 4.556, "median_bond_angstrom": 1.847}}, "largest_force_left_ev_angstrom": 0.048, "structure_from_learned_potential": {"lattice_angstrom": [[11.749, 0.0, 0.0], [0.0, 11.749, 0.0], [0.0, 0.0, 11.749]], "sites_fractional": [["Ti", 0.6638, 0.3489, 0.6581], ["O", 0.4148, 0.4196, 0.678], ["O", 0.0396, 0.2177, 0.5569], ["Ca", 0.3209, 0.7363, 0.0952], ["Ca", 0.1586, 0.9016, 0.2892], ["Ti", 0.8192, 0.5136, 0.4913], ["O", 0.5343, 0.6217, 0.6185], ["Ca", 0.5026, 0.4947, 0.2062], ["Ca", 0.6844, 0.6406, 0.7418], ["O", 0.0189, 0.1326, 0.1059], ["Ca", 0.1061, 0.2242, 0.7433], ["O", 0.5542, 0.2449, 0.6322], ["Ti", 0.464, 0.4727, 0.8337], ["Ca", 0.3779, 0.7095, 0.6801], ["Ca", 0.3241, 0.6509, 0.3863], ["Ca", 0.9787, 0.9402, 0.7226], ["Ti", 0.038, 0.6093, 0.3429], ["Ti", 0.4116, 0.8988, 0.4147], ["Ca", 0.9128, 0.3715, 0.2013], ["O", 0.4123, 0.8812, 0.0161], ["O", 0.3169, 0.5673, 0.1966], ["O", 0.7854, 0.263, 0.6748], ["O", 0.5181, 0.6909, 0.143], ["Ca", 0.8642, 0.1822, 0.5091], ["O", 0.3596, 0.3609, 0.2828], ["O", 0.5665, 0.253, 0.3798], ["Ca", 0.2792, 0.9993, 0.9581], ["O", 0.7362, 0.6201, 0.0588], ["O", 0.1429, 0.0857, 0.3239], ["O", 0.2242, 0.1908, 0.9125], ["O", 0.8937, 0.4121, 0.0263], ["O", 0.6233, 0.447, 0.7815], ["O", 0.4599, 0.0986, 0.8953], ["O", 0.0841, 0.621, 0.7462], ["Ca", 0.7602, 0.0493, 0.175], ["O", 0.8338, 0.032, 0.9933], ["O", 0.5004, 0.5612, 0.3938], ["O", 0.6702, 0.2308, 0.9399], ["O", 0.1026, 0.3177, 0.2608], ["Ca", 0.4472, 0.1747, 0.2472], ["O", 0.5385, 0.5153, 0.9811], ["Ti", 0.5455, 0.1707, 0.0025], ["O", 0.9414, 0.5794, 0.2283], ["Ti", 0.5946, 0.6578, 0.0155], ["Ca", 0.7698, 0.1286, 0.8139], ["Ti", 0.1337, 0.1759, 0.2035], ["O", 0.0484, 0.9312, 0.9122], ["Ti", 0.3023, 0.2766, 0.0099], ["O", 0.7912, 0.1966, 0.3104], ["Ca", 0.1246, 0.7404, 0.57], ["O", 0.4997, 0.004, 0.3383], ["O", 0.9378, 0.7871, 0.0869], ["Ca", 0.5262, 0.8931, 0.1719], ["O", 0.964, 0.1288, 0.8298], ["O", 0.6767, 0.4116, 0.5095], ["Ti", 0.7072, 0.9105, 0.6352], ["O", 0.864, 0.3815, 0.4096], ["O", 0.3368, 0.8352, 0.2927], ["O", 0.7834, 0.9351, 0.7724], ["O", 0.2629, 0.5916, 0.5692], ["O", 0.7136, 0.8678, 0.1495], ["O", 0.3146, 0.821, 0.5328], ["Ca", 0.788, 0.8374, 0.96], ["O", 0.5794, 0.0823, 0.1225], ["O", 0.1758, 0.8814, 0.1036], ["O", 0.3623, 0.0301, 0.5054], ["O", 0.2183, 0.3946, 0.0646], ["O", 0.2607, 0.3457, 0.5151], ["Ca", 0.7123, 0.4097, 0.9978], ["Ca", 0.3993, 0.2158, 0.7498], ["Ca", 0.0659, 0.3777, 0.4589], ["Ti", 0.9385, 0.6456, 0.7188], ["O", 0.9784, 0.5633, 0.4796], ["O", 0.3271, 0.8881, 0.7662], ["Ca", 0.5663, 0.0914, 0.5086], ["Ti", 0.2794, 0.9602, 0.6361], ["O", 0.3677, 0.5909, 0.8352], ["Ca", 0.2064, 0.1541, 0.4959], ["O", 0.5249, 0.7909, 0.4303], ["Ca", 0.7803, 0.7095, 0.2261], ["O", 0.131, 0.9366, 0.6065], ["O", 0.4574, 0.2757, 0.0772], ["O", 0.6986, 0.7628, 0.5882], ["Ca", 0.1884, 0.5252, 0.8856], ["Ti", 0.2428, 0.4356, 0.2241], ["O", 0.8281, 0.5379, 0.6463], ["Ca", 0.4661, 0.3885, 0.4778], ["O", 0.6888, 0.3969, 0.217], ["O", 0.864, 0.6771, 0.8502], ["Ti", 0.9766, 0.0654, 0.9674], ["O", 0.7389, 0.618, 0.4105], ["O", 0.7557, 0.0242, 0.5402], ["O", 0.2722, 0.1601, 0.133], ["O", 0.0973, 0.7464, 0.3718], ["Ti", 0.7047, 0.319, 0.3465], ["O", 0.613, 0.7531, 0.8919], ["O", 0.3835, 0.3556, 0.8892], ["O", 0.1615, 0.5156, 0.3427], ["Ca", 0.5027, 0.9108, 0.8484], ["Ti", 0.2692, 0.448, 0.6301], ["Ca", 0.9309, 0.5911, 0.0212], ["O", 0.5642, 0.9579, 0.663], ["O", 0.1306, 0.6709, 0.9992], ["O", 0.1731, 0.4011, 0.7383], ["Ti", 0.0703, 0.8102, 0.02], ["O", 0.9479, 0.7741, 0.6403], ["O", 0.2564, 0.113, 0.682], ["Ti", 0.5928, 0.664, 0.4848]]}, "structure_after_r2scan": {"lattice_angstrom": [[11.933, -0.078, -0.221], [-0.078, 11.85, -0.192], [-0.221, -0.192, 11.329]], "sites_fractional": [["Ti", 0.6791, 0.3506, 0.6621], ["O", 0.4368, 0.3939, 0.6724], ["O", 0.0524, 0.2228, 0.5574], ["Ca", 0.3134, 0.7473, 0.1157], ["Ca", 0.1848, 0.9142, 0.3336], ["Ti", 0.8221, 0.5118, 0.4846], ["O", 0.5333, 0.6208, 0.6013], ["Ca", 0.4825, 0.4836, 0.1887], ["Ca", 0.676, 0.6375, 0.7399], ["O", 0.0059, 0.1489, 0.0945], ["Ca", 0.117, 0.2233, 0.7466], ["O", 0.5962, 0.2217, 0.6442], ["Ti", 0.4673, 0.4493, 0.8332], ["Ca", 0.3981, 0.7087, 0.7007], ["Ca", 0.3235, 0.6542, 0.3952], ["Ca", 0.97, 0.9528, 0.6835], ["Ti", 0.0409, 0.6171, 0.3479], ["Ti", 0.432, 0.902, 0.4335], ["Ca", 0.9215, 0.3884, 0.1929], ["O", 0.4046, 0.8877, 0.0347], ["O", 0.3068, 0.5679, 0.1949], ["O", 0.808, 0.2867, 0.6899], ["O", 0.5106, 0.6875, 0.1374], ["Ca", 0.8778, 0.1928, 0.5285], ["O", 0.3515, 0.3666, 0.2862], ["O", 0.5621, 0.2671, 0.3685], ["Ca", 0.2725, 0.9955, 0.9586], ["O", 0.7304, 0.6353, 0.0466], ["O", 0.1205, 0.0921, 0.3217], ["O", 0.2103, 0.1797, 0.9168], ["O", 0.8987, 0.4294, 0.0126], ["O", 0.6306, 0.4463, 0.7881], ["O", 0.4501, 0.0979, 0.9035], ["O", 0.064, 0.6165, 0.7566], ["Ca", 0.763, 0.0591, 0.165], ["O", 0.8361, 0.0286, 0.9757], ["O", 0.5025, 0.5613, 0.3751], ["O", 0.6652, 0.2279, 0.9359], ["O", 0.1037, 0.322, 0.2581], ["Ca", 0.4376, 0.1692, 0.2494], ["O", 0.5354, 0.4978, 0.9892], ["Ti", 0.5434, 0.1765, 0.0075], ["O", 0.9416, 0.5919, 0.2262], ["Ti", 0.5816, 0.6474, 0.0101], ["Ca", 0.7595, 0.1268, 0.7991], ["Ti", 0.1256, 0.1778, 0.1992], ["O", 0.0562, 0.9359, 0.9162], ["Ti", 0.3013, 0.2679, 0.0076], ["O", 0.7642, 0.167, 0.3552], ["Ca", 0.1312, 0.7276, 0.5931], ["O", 0.5006, 0.0126, 0.3468], ["O", 0.9323, 0.7969, 0.09], ["Ca", 0.5306, 0.8876, 0.1902], ["O", 0.9612, 0.1201, 0.8063], ["O", 0.6846, 0.4057, 0.5049], ["Ti", 0.6785, 0.9121, 0.6403], ["O", 0.8689, 0.3757, 0.4058], ["O", 0.3529, 0.8279, 0.3056], ["O", 0.6808, 0.9354, 0.8005], ["O", 0.2697, 0.5895, 0.5839], ["O", 0.714, 0.8787, 0.1505], ["O", 0.3387, 0.8134, 0.546], ["Ca", 0.7775, 0.8414, 0.9635], ["O", 0.5803, 0.0845, 0.1243], ["O", 0.1709, 0.8897, 0.1317], ["O", 0.3158, 0.0094, 0.4692], ["O", 0.2231, 0.3912, 0.0543], ["O", 0.2683, 0.3554, 0.5182], ["Ca", 0.7192, 0.4079, 0.9859], ["Ca", 0.4291, 0.1967, 0.7341], ["Ca", 0.0761, 0.3898, 0.4743], ["Ti", 0.9263, 0.6551, 0.7141], ["O", 0.9782, 0.5668, 0.4842], ["O", 0.3331, 0.8931, 0.7717], ["Ca", 0.6159, 0.1046, 0.4761], ["Ti", 0.2803, 0.9553, 0.6311], ["O", 0.3562, 0.5513, 0.8151], ["Ca", 0.2136, 0.1679, 0.4884], ["O", 0.5519, 0.7907, 0.4027], ["Ca", 0.7865, 0.7223, 0.224], ["O", 0.1351, 0.9226, 0.608], ["O", 0.455, 0.2771, 0.0895], ["O", 0.6993, 0.7685, 0.599], ["Ca", 0.1771, 0.5276, 0.8922], ["Ti", 0.2356, 0.436, 0.2237], ["O", 0.8195, 0.5428, 0.6434], ["Ca", 0.4675, 0.4019, 0.4694], ["O", 0.7191, 0.3621, 0.2005], ["O", 0.8487, 0.6971, 0.8425], ["Ti", 0.9767, 0.0669, 0.9529], ["O", 0.7418, 0.6139, 0.4017], ["O", 0.786, 0.0235, 0.6011], ["O", 0.2669, 0.1618, 0.1383], ["O", 0.1126, 0.747, 0.3858], ["Ti", 0.7092, 0.3105, 0.3457], ["O", 0.56, 0.7242, 0.8728], ["O", 0.3943, 0.327, 0.8826], ["O", 0.1565, 0.5196, 0.3453], ["Ca", 0.5008, 0.9126, 0.8764], ["Ti", 0.2867, 0.4505, 0.6478], ["Ca", 0.9257, 0.6077, 0.0109], ["O", 0.5415, 0.9584, 0.5827], ["O", 0.1276, 0.6857, 0.0049], ["O", 0.1753, 0.4032, 0.7357], ["Ti", 0.0682, 0.8228, 0.035], ["O", 0.9519, 0.7764, 0.6321], ["O", 0.2703, 0.111, 0.6721], ["Ti", 0.5963, 0.6621, 0.4654]]}, "run_times": ["r²SCAN and HSE06 on the channel's crystal in our DFT code (8 atoms): 8 s on 16 vCPUs (Intel Xeon).", "melt, quench and vibrations of the glass with PET-MAD, 6 runs (108 atoms): 1,828 to 1,943 s each on 4 vCPUs (AMD EPYC).", "r²SCAN relaxation of the glass in our DFT code, 6 runs (108 atoms): 170 to 753 s each on 16 vCPUs (AMD EPYC, Intel Xeon).", "levels of the glass in our DFT code, once with HSE06 and twice with dielectric-dependent PBE0, 6 runs (108 atoms): 351 to 775 s each on 16 vCPUs (AMD EPYC, Intel Xeon).", "melt and quench of the insulator on the channel with PET-MAD, 10 runs (281 atoms): 707 to 1,510 s each on 16 vCPUs (AMD EPYC, Intel Xeon).", "r²SCAN relaxation of the stack in our DFT code, 10 runs (377 atoms): 262 to 895 s each on 16 vCPUs (AMD EPYC, Intel Xeon)."]}